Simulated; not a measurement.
{"formula": "La5Pd5Au2", "space_group": "C2/m", "property": "relaxed structure and formation energy", "method": {"name": "r²SCAN", "program": "dft", "known_error": "On alloys and other crystals with few anions or none in our tests, it missed measured formation enthalpies by 0.05 eV per atom and volumes by 1.5% on average. Its competing phases and elements may have used any of our builds. Put on one zero, their energies agreed within 0.13 meV per atom in nine of ten, but about one magnetic run in fifty ended in another state."}, "notes": ["The values with spin–orbit coupling rest on a further run, with no atom moved. All the others leave it out.", "The hull is built from a list of measured and predicted phases of these elements, in the same method. Most of those were relaxed by a learned potential and then loosely by DFT, which in a few left the potential's cell as it was.", "In our tests the cohesive energies of 22 transition metals missed by 0.4 eV per atom on average, and a compound carries its elements' errors in proportion.", "The states at the Fermi level are averaged over about 0.1 eV.", "A label such as La1 counts that element's sites, in the structure's order.", "The formation energy is relative to double hcp La, fcc Pd (ferromagnetic in r²SCAN, unlike the real metal; the moments lower that metal by about 10 meV per Pd atom) and fcc Au.", "Our list of phases has no other structure of this formula, so none was compared."], "structure": {"cell": {"a": 15.85, "b": 4.143, "c": 11.399, "beta": 127.7}, "sites": [["La", "2a", 0, 0, 0], ["La", "4i", 0.0991, 0, 0.4198], ["La", "4i", 0.1975, 0, 0.8263], ["Pd", "2d", 0, 0.5, 0.5], ["Pd", "4i", 0.2818, 0, 0.3408], ["Pd", "4i", 0.4227, 0, 0.1355], ["Au", "4i", 0.3602, 0, 0.7434]], "relaxed_in": "r²SCAN", "before_relaxation": {"source": "a calculated one from the Alexandria database", "space_group": "C2/m", "cell": {"a": 15.98, "b": 4.199, "c": 11.384, "beta": 128.32}, "sites": [["La", "2a", 0, 0, 0], ["La", "4i", 0.0981, 0, 0.4189], ["La", "4i", 0.1993, 0, 0.8257], ["Pd", "2d", 0, 0.5, 0.5], ["Pd", "4i", 0.2801, 0, 0.3402], ["Pd", "4i", 0.4215, 0, 0.138], ["Au", "4i", 0.3609, 0, 0.743]]}}, "values": {"formation_energy_eV_per_atom": -0.839, "energy_above_hull_meV_per_atom": 47, "cohesive_energy_eV_per_atom": 4.76, "band_gap_eV": 0.0, "states_at_fermi_level_per_eV_per_atom": 0.65, "unenhanced_sommerfeld_coefficient_mJ_per_K2_per_mol_of_atoms": 1.53, "density_g_per_cm3": 9.09, "volume_Å3_per_atom": 24.68, "magnetic_order": "none", "formation_energy_with_spin_orbit_eV_per_atom": -0.844, "band_gap_with_spin_orbit_eV": 0.0, "states_at_fermi_level_with_spin_orbit_per_eV_per_atom": 0.63, "dimensions_of_bonding": 3, "is_polar": false, "nearest_neighbours_Å": {"Pd–Pd": 2.75, "Pd–Au": 2.76, "La–Pd": 2.97, "La–Au": 3.1}, "neighbours": {"La1": "4 Au at 3.14 Å, 6 Pd (4 at 3.24 and 2 at 3.72 Å) and 2 La at 4.02 Å", "La2": "7 Pd at 3.00 to 3.52 Å, 3 Au (2 at 3.10 and 1 at 3.47 Å) and 3 La (1 at 3.72, 1 at 3.88 and 1 at 4.02 Å)", "La3": "5 Pd (2 at 2.97, 2 at 3.02 and 1 at 3.13 Å), 1 Au at 3.24 Å and 4 La (1 at 3.72, 2 at 3.83 and 1 at 3.88 Å) [2 more Pd at 3.70 Å]", "Pd1": "4 Pd (2 at 2.75 and 2 at 3.54 Å) and 4 La at 3.06 Å", "Pd2": "1 Pd at 2.75 Å, 2 Au at 2.76 Å and 6 La (4 at 2.97 to 3.00 and 2 at 3.52 to 3.72 Å)", "Pd3": "1 Au at 2.82 Å, 7 La at 3.02 to 3.39 Å and 1 Pd at 3.54 Å", "Au": "3 Pd (2 at 2.76 and 1 at 2.82 Å) and 6 La at 3.10 to 3.47 Å"}, "lowest_mixture_of_other_formulas": [{"formula": "La3Pd5", "space_group": "Fdd2", "share_of_atoms": 0.667, "formation_energy_eV_per_atom": -0.879, "structure_is_by_analogy": true}, {"formula": "LaAu", "space_group": "Cmcm", "share_of_atoms": 0.333, "formation_energy_eV_per_atom": -0.9, "structure_is_from": "the Materials Project"}], "energy_above_that_mixture_meV_per_atom": 47}, "notes_on_the_results": {"notes": ["DFT reaches this structure both by itself and after a learned potential has taken the relaxation's first steps. No distortion of lower symmetry was looked for, except any that an order of spins or orbitals brings, so the crystal may be unstable against one.", "No lower state came from starting with parallel or opposed spins."]}, "run_times": {"relaxation_and_ground_state": ["The learned potential PET-MAD, first guess at the structure, which DFT may not use (12 atoms): 17 s on 4 vCPUs (AMD EPYC).", "r²SCAN single point, 4 runs (12 atoms): from 21 s (120 k-points, light settings) to 33 s (40 k-points, spin-polarised) on 4 vCPUs (Intel Xeon), summing to 1.8 min.", "r²SCAN single point, 9 runs: from 11 s (12 atoms, 120 k-points, spin-polarised, light settings) to 41 s (24 atoms, 72 k-points, spin-polarised, light settings) on 16 vCPUs, summing to 2.7 min.", "r²SCAN relaxation, 2 runs (12 atoms): 12 s (60 k-points, 4 steps) and 22 s (135 k-points, 7 steps) on 16 vCPUs (AMD EPYC).", "r²SCAN single point with band energies (12 atoms, 180 k-points, bands at 225 k-points): 32 s on 16 vCPUs (AMD EPYC).", "r²SCAN single point with density of states (12 atoms, 81 k-points, 648-point k-mesh for the density of states): 17 s on 16 vCPUs (AMD EPYC).", "r²SCAN+SOC single point with density of states (12 atoms, 81 k-points, 648-point k-mesh for the density of states): 64 s on 16 vCPUs (AMD EPYC).", "Together these used 91 vCPU-minutes."]}}